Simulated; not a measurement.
{"formula": "Ni2MnSe3", "space_group": "P2_1/m", "property": "altermagnetism and spin splitting", "method": {"name": "r²SCAN+rVV10", "program": "dft", "known_error": "Its classing of a given order agreed with a second analysis for all 137 antiferromagnets in our tests, so it is as sure as the calculated order and structure."}, "notes": ["The remaining notes are on the crystal's structure and ground state.", "Without a U, r²SCAN+rVV10 can turn an insulating sulfide or selenide with moments into a metal, as r²SCAN did GaV₄S₈ in our tests, though most such metals had no gap in HSE06 either.", "r²SCAN+rVV10 can give a metal moments that are too large, or that the real one lacks, and can choose the wrong order."], "structure": {"cell": {"a": 6.741, "b": 3.603, "c": 9.504, "beta": 101.11}, "sites": [["Ni", "2e", 0.0547, 0.25, 0.4223], ["Ni", "2e", 0.5964, 0.25, 0.0855], ["Mn", "2e", 0.2207, 0.25, 0.7012], ["Se", "2e", 0.5717, 0.25, 0.8338], ["Se", "2e", 0.7273, 0.25, 0.4986], ["Se", "2e", 0.9457, 0.25, 0.1735]], "relaxed_in": "r²SCAN+rVV10", "starting_structure": "a calculated one from the Open Quantum Materials Database"}, "values": {"is_altermagnet": false, "largest_spin_moment_within_a_sphere_μB": 3.67}, "ground_state": {"method": "r²SCAN+rVV10", "program": "dft", "energy_above_hull_meV_per_atom": 110, "magnetic_order": "antiferromagnetic"}, "notes_on_the_results": {"notes": ["In the calculated order, spins are parallel out to 2.60 Å, and opposed in all of the Mn–Ni1 pairs at 2.67 Å and in all at 2.69 Å. An element's sites are numbered as they come in the structure. The real crystal's pattern can be another.", "It isn't an altermagnet, since a translation takes one spin's atoms to the other's, which makes the two spins' bands the same at every k-point. None of the orders that were searched is one."]}}